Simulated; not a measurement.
{"formula": "ZnSnSbAs", "space_group": "R3m", "property": "phonon spectrum", "method": {"name": "harmonic phonons by finite displacements in r²SCAN+rVV10", "program": "The DFT code for the forces and phonopy 4.13 for the dynamical matrices, with our own scripts for the force constants, their interpolation and the sums", "known_error": "In our tests on crystals that r²SCAN makes metals without moments, the entropy at 298 K was typically 2% from the measured one and at worst 13% too low (13 crystals), the highest optical frequency at Γ, without any longitudinal shift, typically 4% and at worst 14% (14), and the zone's boundary wasn't tested. Those tests had phonopy's usual interpolation, and not this one, which hasn't been tested against measurement. It's least sure for the softest sound waves, which it can make too stiff or too soft, and so for the displacements, above all in layers, chains or molecules."}, "notes": ["The force constants are from frozen waves at 4 distinct wavevectors, on a superlattice that is at least 8 Å across.", "The band gap in r²SCAN+rVV10 is too small for Born charges, so the LO–TO splitting is left out near Γ, and the top of each band of modes may be too low. So may the highest frequency, and any gap between the bands may be too wide or not be real.", "On a superlattice under 10 Å across the displacements may be off by 5% or more, since it has few of the long waves on which they rest.", "The sums over the modes are given whether or not the crystal survives to each temperature, and leave out anharmonicity and thermal expansion.", "The k-points can move a metal's low modes far: in our tests a denser mesh raised one by half in one metal, and made a large imaginary one real in another.", "An instability that the Fermi surface causes between the calculated wavevectors could be missed, as could a weak one to a uniform strain.", "The Debye temperature is that of a Debye spectrum with the same mean frequency, and can lie far from the usual one, which rests on the sound waves.", "Wavevectors q are in the reciprocal axes of the conventional cell.", "The values leave out spin–orbit coupling."], "caution": "Some of these results are doubtful; see the notes after them.", "values": {"has_imaginary_modes": false, "highest_frequency_cm-1": 240, "optical_frequencies_at_gamma_cm-1": [41, 41, 124, 167, 181, 181, 219, 219, 234], "frequencies_at_zone_boundary_cm-1": {"q = (0, 0, 3/2)": [28, 28, 40, 40, 78, 107, 169, 181, 181, 218, 218, 240], "q = (0, 1/2, 1)": [39, 40, 58, 59, 135, 158, 172, 178, 180, 199, 218, 228], "q = (1/2, 0, 1/2)": [46, 62, 68, 79, 113, 149, 169, 177, 178, 196, 216, 230]}, "dispersion_cm-1": {"(ζ, 0, 0)": {"ζ = 0": [0, 0, 0, 41, 41, 124, 167, 181, 181, 219, 219, 234], "ζ = 3/8*": [41, 50, 59, 80, 115, 146, 159, 178, 181, 205, 217, 230], "ζ = 3/4*": [39, 46, 54, 74, 104, 118, 161, 179, 182, 214, 218, 233], "ζ = 9/8*": [27, 39, 46, 55, 73, 115, 165, 181, 182, 217, 218, 237], "ζ = 3/2": [39, 40, 58, 59, 135, 158, 172, 178, 180, 199, 218, 228]}, "(ζ, ζ, 0)": {"ζ = 0": [0, 0, 0, 41, 41, 124, 167, 181, 181, 219, 219, 234], "ζ = 1/6*": [34, 50, 63, 75, 104, 129, 157, 180, 182, 210, 219, 230], "ζ = 1/4*": [44, 68, 77, 84, 118, 145, 158, 177, 181, 195, 220, 228], "ζ = 1/3*": [48, 59, 80, 97, 125, 148, 167, 174, 180, 185, 222, 227], "ζ = 1/2": [39, 40, 58, 59, 135, 158, 172, 178, 180, 199, 218, 228]}, "(0, 0, ζ)": {"ζ = 0": [0, 0, 0, 41, 41, 124, 167, 181, 181, 219, 219, 234], "ζ = 3/8*": [10, 10, 25, 41, 41, 123, 167, 181, 181, 219, 219, 235], "ζ = 3/4*": [18, 18, 41, 41, 48, 120, 167, 181, 181, 219, 219, 238], "ζ = 9/8*": [25, 25, 41, 41, 68, 113, 168, 181, 181, 218, 218, 240], "ζ = 3/2": [28, 28, 40, 40, 78, 107, 169, 181, 181, 218, 218, 240]}}, "density_of_states": {"bin_width_cm-1": 20, "percent_of_modes": [0, 4, 16, 11, 4, 4, 6, 7, 13, 12, 12, 10, 0]}, "mean_frequency_cm-1": 137, "mean_frequency_by_element_cm-1": {"Zn": 133, "Sn": 132, "Sb": 122, "As": 162}, "debye_temperature_of_the_mean_frequency_K": 264, "widest_gap_cm-1": 0, "zero_point_energy_meV_per_atom": 25.6, "vibrational_free_energy_meV_per_atom": {"50 K": 24, "100 K": 18, "200 K": -6, "298 K": -42, "600 K": -196, "1000 K": -460}, "vibrational_entropy_J_per_K_mol_atoms": {"50 K": 6.6, "100 K": 16.1, "200 K": 30.4, "298 K": 39.7, "600 K": 56.7, "1000 K": 69.4}, "isochoric_heat_capacity_J_per_K_mol_atoms": {"50 K": 9.8, "100 K": 17.8, "200 K": 22.7, "298 K": 23.9, "600 K": 24.7, "1000 K": 24.8}, "isochoric_specific_heat_at_298_K_J_per_g_K": 0.251, "mean_on_site_force_constant_N_per_m": {"Zn": 82, "Sn": 158, "Sb": 133, "As": 136}, "rms_displacement_along_one_axis_at_298_K_Å": {"Zn": 0.124, "Sn": 0.116, "Sb": 0.113, "As": 0.11}, "rms_displacement_along_one_axis_at_0_K_Å": {"Zn": 0.051, "Sn": 0.041, "Sb": 0.04, "As": 0.044}, "rms_displacement_by_axis_at_298_K_Å": {"Zn": {"c": 0.13, "perpendicular to c": 0.121}, "Sn": {"c": 0.116, "perpendicular to c": 0.115}, "Sb": {"c": 0.104, "perpendicular to c": 0.118}, "As": {"c": 0.115, "perpendicular to c": 0.108}}}, "structure": {"cell": {"a": 4.262, "c": 21.247}, "sites": [["Zn", "3a", 0, 0, 0], ["Sn", "3a", 0, 0, 0.4716], ["Sb", "3a", 0, 0, 0.8686], ["As", "3a", 0, 0, 0.3502]], "relaxed_in": "r²SCAN+rVV10", "starting_structure": "a calculated one from the Alexandria database"}, "ground_state": {"method": "r²SCAN+rVV10", "program": "dft", "energy_above_hull_meV_per_atom": 40, "magnetic_order": "none"}, "notes_on_the_results": {"notes": ["For the interpolation, each force constant is shared among its pair's periodic images, with weights that fall as the seventh power of their distance, and the shares are then adjusted to meet Born and Huang's conditions of rotational invariance and zero stress. That leaves the modes at the superlattice's own wavevectors as they were calculated.", "With so small a gap the electrons are smeared by 0.15 eV, as a metal's are, which can put some of them across it.", "The zone's boundary is listed only where a wave doubles the cell. The softest mode there has 39% of its kinetic energy on Sn, 36% on Sb, 14% on As and 12% on Zn, and moves the atoms mostly perpendicular to c.", "The spectrum has no gap wider than 6 cm⁻¹.", "It's calculated as a metal, without LO–TO splitting, so if the real crystal has a gap, the top of each band of modes may be too low.", "The dispersion's lines are in the reciprocal axes of the conventional cell, and run from Γ up to the wave that doubles the primitive cell. A point with * is interpolated, which is least sure for the lowest branches, and can make a real mode imaginary, or an imaginary one real. On a superlattice under 10 Å across, a low mode with * can be off by half or more, as one was in our test of HfVGe. Without the LO–TO splitting, its longitudinal modes may be too low at ζ = 0, and any interpolated point is less sure.", "The remaining notes are on the crystal's structure and ground state.", "In r²SCAN+rVV10, a gap as narrow as this crystal's is often half the real one, or less."]}, "run_times": {"this_property": ["r²SCAN+rVV10 single point (4 atoms, 1,568 k-points): 27 s on 4 vCPUs (AMD EPYC).", "r²SCAN+rVV10 single point, 28 runs: from 19 s (4 atoms, 1,568 k-points) to 63 s (8 atoms, 784 k-points) on 16 vCPUs (AMD EPYC), summing to 19 min.", "phonopy, phonon spectrum and thermal properties from given force constants (4 atoms): 1 s on 4 vCPUs (Intel Xeon).", "phonopy, phonon spectrum and thermal properties from given force constants (4 atoms): 1 s on 1 vCPU (Intel Xeon).", "phonopy, phonon density of states from given force constants (4 atoms): 1 s on 1 vCPU (Intel Xeon).", "phonopy, phonon dispersion from given force constants (4 atoms): 1 s on 1 vCPU (Intel Xeon).", "Together these used 5.2 vCPU-hours."]}}